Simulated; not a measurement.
{"formula": "In6BrCl5", "space_group": "C2/m", "property": "relaxed structure and formation energy", "method": {"name": "r²SCAN+rVV10", "program": "dft"}, "notes": ["The hull is built from a list of measured and predicted phases of these elements, in the same method. Most of those were relaxed by a learned potential and then loosely by DFT, which in a few left the potential's cell as it was.", "A label such as In1 counts that element's sites, in the structure's order.", "The formation energy is relative to fcc In, solid Br₂ and Cl₂ molecules.", "Our list of phases has no other structure of this formula, so none was compared."], "caution": "Some of these results are doubtful; see the notes after them.", "values": {"formation_energy_eV_per_atom": -0.894, "energy_above_hull_meV_per_atom": 71, "cohesive_energy_eV_per_atom": 2.89, "band_gap_eV": 0.96, "gap_is_direct": false, "least_direct_gap_eV": 1.18, "density_g_per_cm3": 4.43, "volume_Å3_per_atom": 29.58, "magnetic_order": "none", "dimensions_of_bonding": 3, "is_polar": false, "nearest_neighbours_Å": {"In–Cl": 2.91, "In–Br": 3.09}, "neighbours": {"In1": "5 Cl (2 at 2.95, 1 at 3.20 and 2 at 3.42 Å), 1 Br at 3.09 Å and 1 In at 3.39 Å [1 more Cl at 4.08 Å]", "In2": "5 Cl at 2.91 to 3.46 Å, 1 Br at 3.37 Å and 2 In at 3.52 and 3.61 Å [1 more Cl at 4.09 Å]", "Br": "6 In (2 at 3.09 and 4 at 3.37 Å)", "Cl1": "6 In (4 at 3.11 and 2 at 3.20 Å)", "Cl2": "6 In (2 at 2.91, 2 at 3.30 and 2 at 3.42 Å, the nearest two 97° apart)", "Cl3": "6 In (2 at 2.95, 2 at 3.07 and 2 at 3.46 Å)"}, "lowest_mixture_of_other_formulas": [{"formula": "In7Cl9", "space_group": "Pa-3", "share_of_atoms": 0.741, "formation_energy_eV_per_atom": -1.137, "structure_is_from": "the Materials Project"}, {"formula": "InBr", "space_group": "Cmcm", "share_of_atoms": 0.167, "formation_energy_eV_per_atom": -0.741, "structure_is_from": "the Materials Project"}, {"formula": "In", "share_of_atoms": 0.093}], "energy_above_that_mixture_meV_per_atom": 71}, "structure": {"cell": {"a": 8.181, "b": 14.925, "c": 6.5, "beta": 116.57}, "sites": [["In", "4i", 0.2781, 0, 0.7994], ["In", "8j", 0.2326, 0.3285, 0.7002], ["Br", "2a", 0, 0, 0], ["Cl", "2d", 0, 0.5, 0.5], ["Cl", "4g", 0, 0.3007, 0], ["Cl", "4h", 0, 0.1292, 0.5]], "relaxed_in": "r²SCAN+rVV10", "before_relaxation": {"source": "a calculated one from the Alexandria database", "space_group": "C2/m", "cell": {"a": 7.914, "b": 13.844, "c": 7.936, "beta": 109.86}, "sites": [["In", "4i", 0.257, 0, 0.7437], ["In", "8j", 0.2444, 0.3295, 0.7472], ["Br", "2a", 0, 0, 0], ["Cl", "2d", 0, 0.5, 0.5], ["Cl", "4g", 0, 0.3253, 0], ["Cl", "4h", 0, 0.1573, 0.5]]}}, "notes_on_the_results": {"notes": ["DFT reaches this structure both by itself and after a learned potential has taken the relaxation's first steps. No distortion of lower symmetry was looked for, except any that an order of spins or orbitals brings, so the crystal may be unstable against one.", "The crystal's relaxation moved far from the starting structure.", "Through its 1 Br and 5 Cl, each In shares edges with 12 In, and corners with 6 In (In–Br/Cl–In 156 to 180°).", "No moments survive from a start with parallel spins.", "The band gap is indirect, from the zone-boundary point k = (0, 1, 0) to the zone-boundary point k = (0.5, 0.5, −0.5). The least direct gap lies at the zone-boundary point k = (0, 1, 0). Here k is in the reciprocal axes of the conventional cell.", "At its size, the gap in r²SCAN+rVV10 is typically 20 to 40% too narrow, by our tests, and can be under half the real one."], "on_the_method": {"known_error": "On compounds with a large volume per atom in our tests, it missed measured formation enthalpies by 0.06 eV per atom and volumes by 1.7% on average. Its competing phases and elements may have used any of our builds. Put on one zero, their energies agreed within 0.13 meV per atom in nine of ten, but about one magnetic run in fifty ended in another state."}}, "run_times": {"relaxation_and_ground_state": ["The learned potential PET-MAD, first guess at the structure, which DFT may not use (12 atoms): 21 s on 4 vCPUs (Intel Xeon).", "r²SCAN+rVV10 single point, 2 runs (12 atoms, spin-polarised): 22 s (36 k-points) and 30 s (3×3×3 k-mesh) on 4 vCPUs (Intel Xeon).", "r²SCAN+rVV10 relaxation, 6 runs (12 atoms): from 4 s (20 k-points, 2 steps) to 10 s (36 k-points, 9 steps) on 16 vCPUs, summing to 43 s.", "r²SCAN+rVV10 single point with band energies, 2 runs (12 atoms, 36 k-points): 7 s (bands at 91 k-points) and 12 s (bands at 46 k-points) on 16 vCPUs (Intel Xeon).", "Together these used 21 vCPU-minutes."]}}